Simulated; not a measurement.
{"formula": "Ti4Mn3Ru", "space_group": "Pmmm", "property": "Bader charges", "method": {"name": "r²SCAN, with Bader's analysis of the density", "program": "our DFT code", "known_error": "In our tests on over 100 crystals, our DFT code's and VASP's mean charges of an element differed by 0.01 e in the median, and by about 0.3 e at most, in perchlorates, where our DFT code's match a calculation with all the electrons."}, "notes": ["Sites are numbered by element in the order of the structure's list, and are given only where an element's atoms differ by 0.05 e or more.", "A Bader charge is not an oxidation state: in a salt it's usually smaller, and in an alloy it also counts how the atoms share the space.", "Our own script averages the atoms' charges, and gives any maximum of the density on a bond between two like atoms of a non-metal or metalloid to those atoms.", "Electrons between the atoms, as in an electride, count as an atom's unless the density has a maximum there.", "The remaining notes are on the crystal's structure and ground state.", "r²SCAN can give a metal moments that are too large, or that the real one lacks, and can choose the wrong order."], "structure": {"cell": {"a": 3.04, "b": 4.278, "c": 8.601}, "sites": [["Ti", "1a", 0, 0, 0], ["Ti", "1c", 0, 0, 0.5], ["Ti", "2r", 0, 0.5, 0.2498], ["Mn", "1f", 0.5, 0.5, 0], ["Mn", "2s", 0.5, 0, 0.2437], ["Ru", "1h", 0.5, 0.5, 0.5]], "relaxed_in": "r²SCAN", "starting_structure": "a calculated one from the Alexandria database"}, "values": {"mean_charges_e": {"Ti": 1.19, "Mn": -0.99, "Ru": -1.77}, "charges_of_unlike_sites_e": {"Ti1": 1.09, "Ti2": 1.28, "Ti3": 1.18}, "mean_basin_volumes_Å3": {"Ti": 10.2, "Mn": 16.8, "Ru": 20.9}}, "ground_state": {"method": "r²SCAN", "program": "our DFT code", "energy_above_hull_meV_per_atom": 1, "magnetic_order": "ferrimagnetic"}, "run_times": {"this_property": ["Our DFT code, r²SCAN single point with Bader charges (8 atoms, 800 k-points, spin-polarised): 54 s on 16 vCPUs (Intel Xeon)."]}}